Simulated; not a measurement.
{"material": "amorphous In₆₈Ge₁₉Zn₁₃ oxide", "nominal_atomic_percent": {"Ge": 7.51, "In": 26.88, "O": 60.47, "Zn": 5.14}, "how_its_cells_were_made": "The learned potential PET-MAD-S 1.6 cooled 6 melts of about 98 atoms (starting temperature 3000 to 3500 K) at 67 to 77 K/ps, with its pressure corrected to DFT's, to 45% of their starting temperature, and then to 300 K in a few ps. VASP, in r²SCAN+rVV10 without spin, then relaxed each glass's atoms and volume at 0 K. Springs kept the hot anions from pairing. So fast a quench leaves more disorder than a real glass has, and the composition may really crystallise or unmix.", "cell": "Number 5 of 6. One cell's values scatter about the glass's.", "atoms_in_the_cell": {"Ge": 8, "In": 28, "O": 63, "Zn": 5}, "structure": {"method": "A learned potential's quench, last relaxed in r²SCAN+rVV10 by our DFT code.", "cubic_cell_side_angstrom": 11.057, "positions_angstrom": {"Ge": [[4.84, 5.47, 1.85], [7.88, 8.69, 3.16], [9.25, 5.91, 6.11], [1.83, 2.75, 7.65], [10.11, 6.21, 9.53], [3.33, 0.58, 0.54], [4.34, 7.72, 9.37], [7.73, 5.52, 3.15]], "In": [[9.04, 0.36, 10.18], [5.56, 2.81, 4.06], [9.66, 8.55, 0.35], [10.55, 10.35, 4.2], [2.76, 8.18, 4.89], [4.39, 9.95, 7.34], [0.32, 3.54, 10.45], [7.54, 4.88, 10.74], [7.3, 7.74, 9.04], [10.01, 8.67, 7.32], [10.4, 4.18, 2.5], [1.82, 6.4, 0.54], [6.36, 1.76, 8.65], [7.67, 10.81, 6.33], [9.32, 2.81, 8.15], [11.02, 7.07, 3.66], [3.14, 4.98, 4.94], [3.85, 4.18, 10.07], [6.15, 2.02, 0.6], [1.36, 9.5, 9.97], [6.3, 9.99, 0.24], [8.33, 1.07, 2.95], [0.3, 2.86, 5.14], [5.39, 10.64, 3.67], [6.08, 4.63, 7.35], [1.06, 0.02, 6.76], [6.22, 7.6, 5.82], [2.43, 3.03, 2.07]], "O": [[4.76, 3.73, 5.81], [2.08, 0.39, 10.44], [1.87, 8.45, 0.63], [4.86, 3.31, 8.51], [5.44, 4.48, 0.48], [0.21, 6.01, 1.89], [8.65, 6.72, 10.56], [5.65, 8.11, 10.49], [6.53, 5.77, 9.05], [0.32, 2.74, 1.27], [4.19, 4.24, 3.03], [7.82, 0.58, 0.85], [7.34, 2.87, 10.22], [0.6, 5.57, 10.08], [2.5, 4.44, 0.58], [9.61, 6.58, 7.85], [8.07, 9.41, 10.26], [9.95, 10.53, 6.19], [9.31, 8.15, 2.32], [7.47, 3.1, 7.2], [7.48, 7.29, 4.1], [3.67, 6.74, 1.77], [0.9, 8.92, 3.89], [1.94, 3.85, 6.32], [3.44, 6.29, 9.73], [2.74, 9.82, 6.14], [3.35, 9.16, 9.1], [1.39, 3.84, 3.66], [9.63, 2.68, 3.88], [2.02, 3.34, 9.23], [8.27, 0.77, 8.24], [8.33, 10.08, 4.13], [9.37, 5.55, 4.01], [10.68, 10.36, 11.02], [7.36, 1.38, 4.92], [7.88, 8.81, 7.29], [4.18, 1.2, 4.46], [5.88, 9.64, 5.48], [0.19, 2.1, 7.2], [7.46, 5.96, 6.34], [10.34, 1.9, 9.74], [7.06, 4.24, 4.15], [6.37, 6.21, 2.22], [3.6, 9.52, 3.5], [0.55, 9.69, 8.1], [10.14, 0.24, 2.48], [8.43, 4.63, 1.7], [2.24, 0.86, 2.03], [10.06, 7.41, 5.57], [10.74, 7.93, 9.75], [4.36, 6.76, 5.32], [9.47, 4.47, 9.54], [1.0, 0.82, 4.8], [4.37, 10.36, 1.13], [1.7, 6.43, 4.71], [2.74, 1.27, 7.37], [5.57, 0.56, 7.15], [5.29, 7.99, 7.83], [3.99, 2.21, 0.64], [6.5, 9.36, 2.3], [6.18, 1.46, 2.6], [9.82, 4.22, 6.3], [5.55, 0.56, 10.18]], "Zn": [[8.26, 3.14, 5.31], [2.55, 0.12, 3.88], [0.37, 0.71, 1.14], [3.42, 8.72, 1.74], [4.29, 1.86, 6.38]]}}, "density": {"method": "The volume that VASP's r²SCAN+rVV10 gave after the learned potential's quench.", "known_error": "It was 4% from the measured density (root mean square) in 45 oxide glasses and dense films.", "g_per_cm3": 6.3}, "thermal_conductivity": {"method": "Calculated by the harmonic theory of Allen and Feldman, in r²SCAN+rVV10 without spin, by our plane-wave PAW DFT code. That relaxed the cell's atoms again at its volume, to 0.003 eV/Å, and found its force constants by perturbation theory, at 500 eV and Γ. They were interpolated to 4×4×4 wavevectors, with the long-ranged forces of the Born charges. A mode's diffusivity sums its couplings to the others by the heat flux, and we gave that sum's delta function a Gaussian's standard deviation of 0.96 meV, which is four spacings of the lower half of the modes. The modes have Bose–Einstein statistics, and the structure is frozen at every temperature. Anharmonicity, the long free paths of sound waves, any electrons' heat and a film's interfaces are left out.", "known_error": "It usually reads low, and it failed its check on films. For about 55 bulk oxide glasses at room temperature, it gave a median 0.8 of the measured value, and 0.65 to 1.1 for eight in ten. About a quarter of those were measured as diffusivities, which we multiplied by our own heat capacities. For 19 oxide and nitride films the median was 0.8 too, but that range was 0.5 to 1.6, and it predicted the changes between one laboratory's films no better than assuming none. In–Zn and In–Ga–Zn oxides read 0.45 to 0.75, and no oxide of Hf or Zr could be checked. Other temperatures are nearly unchecked, and the cold values can be much lower still, as Si₃N₄'s was at 100 K.", "at_300_k_w_per_m_k": 0.739, "along_x_y_and_z_at_300_k_w_per_m_k": [0.714, 0.728, 0.774], "by_temperature_w_per_m_k": {"100 K": 0.43, "150 K": 0.555, "200 K": 0.64, "250 K": 0.699, "300 K": 0.739, "400 K": 0.787, "500 K": 0.813, "600 K": 0.829}}, "dielectric_response": {"method": "Perturbation theory in r²SCAN+rVV10 by our DFT code, on a shifted 2×2×2 mesh, with the ions' part from the harmonic modes at Γ. One soft mode can dominate that part in a cell.", "known_error": "These weren't themselves checked against measurements. In 356 oxide cells both constants were a median 2% above those of a method in VASP, whose static constant erred by about 25% against measured oxides. That one was 1.6 to 1.8 times too high for five of nine films with much La or Zr, and only 0.4 to 0.6 of the four highest measured constants, those of Nb₂O₅, SrTa₂O₆, LaLuO₃ and a bismuth borate.", "electronic_dielectric_constant": 4.17, "static_dielectric_constant": 14.6, "mean_born_charges_e": {"Ge": 3.46, "In": 3.27, "O": -2.07, "Zn": 2.2}}, "run_times": ["r²SCAN+rVV10 relaxation, perturbation theory with a field and Allen–Feldman sums in our DFT code (104 atoms): 1,130 s on 16 vCPUs (AMD EPYC)."]}